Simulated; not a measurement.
{"material": "amorphous SiO₂/largely crystalline HfO₂ with an oxide layer of 75% Ba and 25% Lu", "family": "dipole layers between amorphous silica and largely crystalline hafnia", "design": {"dopant": "Ba", "codopant": "Lu", "share": 25}, "added_cations_1e14_per_cm2": {"Ba": 5.44, "Lu": 1.81}, "method": "Learned potentials made this structure. NEP89 quenched the two films, and PET-MAD relaxed them, and then, with every mass set to 25 u, melted the middle of the stack at 5000 K, held it at 3200 K for 4.5 ps, cooled it to 1400 K in 9 ps and then to 100 K, and relaxed it. r²SCAN at 500 eV (PAW, Γ point, dipole correction) then relaxed it for up to 12 steps, towards 0.12 eV/Å. Atoms tagged 0 stayed where the potentials put them, and those tagged 2 moved as one body. The undoped stacks' and crystalline oxides' values were calculated beforehand in the DFT code, with the same PAW files. A threshold shift is the vacuum step of a blank, which is the same stack with a layer of HfO₂, less this stack's.", "check_against_measurements": "This method missed its check: for six elements, differences between mean shifts were 0.32 V off, where 0.25 was allowed and predicting no change gives 0.44. That supports a large change's direction, and not its size. The other quantities are unchecked. No measured shift was compared for Ba. No measured shift was compared for Lu.", "limits": "There is no silicon channel, gate metal or fixed charge, and the layer was put at the interface by hand. The potentials have no explicit long-range electrostatics. PET-MAD's energies favour large dipoles more than r²SCAN's do, so it probably exaggerates differences between layers. The slab's free faces can set its gap. The melt's height is fixed by an assumed volume for each oxide, which the added thickness mostly repeats.", "note": "This is one small glass. Its step scatters from glass to glass by 0.6 to 1.2 V, depending on the layer, so only the mean of many is a prediction. A state's shares are as the DFT code divides it among the atoms, and another division would give other shares.", "zero_of_the_shifts": "The blank only adds HfO₂ to HfO₂, which should shift nothing, yet its vacuum step lies 0.26 ± 0.05 V from that of the stack with no layer, for an unknown cause. So the zero of these shifts is unsure by about that much, and those from the blank were mostly more negative than the measured ones.", "threshold_shift_of_all_cells_V": {"mean": -1.091, "standard_error": 0.083, "cells": 128, "mean_from_the_stack_with_no_layer": -0.827}, "r2SCAN": {"vacuum_step_hafnia_less_silica_eV": -0.023, "slab_gap_eV": 3.949, "highest_filled_state_shares": {"Si": 0.0, "O": 0.96, "Hf": 0.04, "Lu": 0.0, "Ba": 0.0}, "lowest_empty_state_shares": {"Si": 0.11, "O": 0.65, "Hf": 0.03, "Lu": 0.0, "Ba": 0.21}, "threshold_shift_V": -1.894, "largest_force_left_eV_per_angstrom": 0.096, "dopants": {"Ba": {"effective_coordination_number": 6.04, "oxygen_bond_angstrom": 2.758, "share_of_its_oxygens_on_Si": 0.67, "share_of_its_oxygens_on_Hf": 0.48}, "Lu": {"effective_coordination_number": 5.9, "oxygen_bond_angstrom": 2.236, "share_of_its_oxygens_on_Si": 0.17, "share_of_its_oxygens_on_Hf": 0.83}}, "Si_O_Si_bridges": 42, "oxygens_on_one_Si": 12, "O_O_bonds": 0}, "structure_from_the_learned_potentials": {"cell_angstrom": [10.5, 10.5, 29.0], "elements": "Si Si O O Si O Si O O O O O Si O O O Si O O O O Si O O Si O O O O O Si O O O O O O Si O O Si O O O Si O O O O O O Si O Si O O O Si O Si Si O Si Si Si Si Si O Si O Si O O O O Hf O Hf O O Hf O O Hf Hf Hf O Hf Hf O Hf O O O O O O O O Hf Hf O O O Hf Hf O Hf O O O O O Hf O O Hf Hf O O O Hf O O O O O Hf O O O Hf Hf O O O O Hf Hf Hf O O O O O Lu Ba Lu O Ba O O Ba Ba Ba O O O O Ba O", "tags": "11101100101010010100111100111001100011101110011100100000011110100000011022212222111112112111122221212221221222112112221111211121112221221121212111111111111111111", "positions_angstrom": [[1.617, 8.207, 14.427], [9.892, 5.47, 10.575], [9.71, 7.009, 9.855], [8.092, 8.083, 7.479], [0.218, 2.916, 8.829], [0.113, 8.794, 14.62], [3.524, 4.917, 7.504], [3.116, 3.634, 6.56], [2.427, 9.167, 10.428], [4.098, 6.416, 5.012], [4.21, 3.229, 11.187], [0.769, 2.7, 5.583], [1.971, 9.628, 11.95], [2.774, 8.664, 5.982], [2.64, 6.227, 7.145], [7.744, 1.566, 9.369], [5.498, 5.743, 5.645], [0.16, 4.384, 9.61], [1.29, 6.825, 5.057], [4.812, 10.078, 5.576], [5.021, 9.027, 9.854], [4.283, 4.73, 10.447], [10.457, 5.673, 12.046], [3.673, 0.769, 10.398], [6.309, 0.128, 5.771], [5.06, 5.32, 7.151], [6.117, 8.548, 12.341], [3.766, 5.75, 11.505], [3.402, 4.603, 9.074], [6.863, 2.955, 7.214], [2.055, 2.389, 6.539], [5.243, 2.12, 9.012], [7.237, 5.661, 15.068], [10.346, 6.828, 7.398], [1.585, 2.335, 8.098], [8.13, 5.674, 8.492], [0.434, 10.296, 11.732], [7.522, 0.799, 10.772], [8.71, 1.171, 11.813], [6.619, 6.899, 5.588], [10.372, 1.342, 11.579], [10.487, 1.841, 10.031], [6.918, 7.211, 10.199], [3.594, 10.123, 8.012], [2.75, 7.057, 5.751], [8.295, 5.016, 10.903], [5.851, 4.821, 9.933], [6.099, 1.333, 11.409], [6.418, 1.572, 5.011], [9.166, 7.465, 5.157], [7.51, 9.697, 10.516], [3.431, 10.082, 6.405], [10.021, 4.987, 5.646], [7.791, 7.989, 5.871], [2.642, 0.963, 6.041], [6.151, 4.342, 5.037], [6.517, 0.387, 7.356], [6.564, 7.075, 15.563], [1.723, 8.199, 12.768], [3.652, 9.853, 9.608], [4.793, 1.884, 10.544], [9.66, 3.036, 7.566], [7.196, 5.653, 9.845], [9.029, 7.041, 8.318], [10.364, 6.546, 5.787], [6.956, 3.012, 5.581], [6.589, 1.735, 8.241], [8.534, 3.008, 5.184], [9.867, 3.431, 5.992], [0.358, 2.328, 12.732], [6.266, 8.59, 10.782], [7.341, 9.453, 5.318], [5.998, 7.33, 23.982], [8.39, 9.079, 21.975], [3.19, 0.33, 23.93], [8.593, 5.182, 16.664], [5.668, 2.08, 22.172], [9.807, 0.326, 22.461], [5.997, 0.331, 23.983], [3.14, 9.081, 21.973], [3.14, 7.452, 16.705], [10.185, 2.324, 17.793], [4.271, 6.096, 18.028], [3.439, 2.11, 19.792], [1.06, 4.058, 17.199], [7.141, 9.079, 23.56], [1.89, 5.889, 17.651], [0.212, 2.062, 19.68], [4.556, 7.33, 22.456], [4.243, 7.317, 20.288], [5.703, 0.15, 18.363], [1.826, 3.462, 19.171], [2.719, 9.087, 15.264], [5.668, 5.579, 22.17], [3.14, 2.081, 21.974], [0.748, 0.327, 23.986], [3.14, 5.583, 21.974], [1.868, 0.815, 19.585], [8.438, 3.831, 23.935], [8.528, 5.306, 19.836], [1.893, 5.577, 23.561], [5.997, 3.831, 23.984], [0.418, 9.079, 22.173], [4.434, 8.96, 17.934], [7.142, 5.579, 23.561], [1.893, 2.078, 23.561], [6.813, 6.256, 19.951], [7.142, 2.079, 23.561], [0.748, 3.828, 23.989], [3.188, 3.83, 23.929], [4.576, 1.85, 18.176], [1.647, 7.123, 19.978], [8.389, 2.081, 21.976], [5.757, 7.321, 18.816], [7.698, 3.17, 15.916], [3.189, 7.33, 23.932], [9.805, 7.328, 22.461], [4.556, 3.831, 22.457], [4.44, 0.298, 20.246], [9.4, 7.34, 20.112], [9.985, 5.317, 18.375], [3.035, 5.69, 19.739], [0.417, 5.578, 22.174], [9.301, 0.529, 15.75], [9.582, 9.044, 18.158], [9.693, 6.947, 16.56], [0.417, 2.078, 22.176], [8.252, 1.597, 16.966], [4.189, 3.962, 20.285], [1.811, 8.506, 17.794], [0.749, 7.328, 23.986], [1.894, 9.077, 23.56], [9.805, 3.828, 22.462], [7.002, 7.043, 17.157], [8.438, 7.33, 23.935], [8.439, 0.328, 23.933], [7.674, 0.737, 18.792], [8.546, 9.418, 19.791], [4.557, 0.331, 22.458], [0.25, 7.266, 18.396], [5.668, 9.081, 22.17], [9.811, 0.368, 20.375], [8.389, 5.582, 21.976], [7.615, 4.407, 18.243], [2.824, 0.066, 12.901], [2.82, 9.162, 19.729], [2.164, 4.882, 13.177], [9.043, 8.898, 16.076], [9.685, 3.683, 20.408], [8.674, 3.657, 13.543], [7.366, 8.314, 14.868], [6.628, 9.051, 19.395], [9.105, 8.157, 12.476], [5.09, 9.795, 14.258], [1.31, 1.014, 15.071], [1.998, 6.749, 15.046], [2.407, 3.293, 16.04], [6.46, 0.52, 16.532], [4.949, 7.226, 15.497], [5.178, 3.852, 16.765], [10.162, 4.29, 15.74]]}, "structure_after_r2SCAN": {"cell_angstrom": [10.5, 10.5, 29.0], "elements": "Si Si O O Si O Si O O O O O Si O O O Si O O O O Si O O Si O O O O O Si O O O O O O Si O O Si O O O Si O O O O O O Si O Si O O O Si O Si Si O Si Si Si Si Si O Si O Si O O O O Hf O Hf O O Hf O O Hf Hf Hf O Hf Hf O Hf O O O O O O O O Hf Hf O O O Hf Hf O Hf O O O O O Hf O O Hf Hf O O O Hf O O O O O Hf O O O Hf Hf O O O O Hf Hf Hf O O O O O Lu Ba Lu O Ba O O Ba Ba Ba O O O O Ba O", "tags": "11101100101010010100111100111001100011101110011100100000011110100000011022212222111112112111122221212221221222112112221111211121112221221121212111111111111111111", "positions_angstrom": [[1.594, 8.139, 14.274], [9.915, 5.456, 10.547], [9.72, 7.0, 9.843], [8.092, 8.083, 7.479], [0.218, 2.91, 8.82], [0.112, 8.765, 14.504], [3.524, 4.917, 7.504], [3.116, 3.634, 6.56], [2.385, 9.126, 10.329], [4.098, 6.416, 5.012], [4.195, 3.178, 11.17], [0.769, 2.7, 5.583], [1.911, 9.57, 11.848], [2.774, 8.664, 5.982], [2.64, 6.227, 7.145], [7.744, 1.569, 9.358], [5.498, 5.743, 5.645], [0.19, 4.38, 9.58], [1.29, 6.825, 5.057], [4.812, 10.078, 5.576], [4.992, 8.895, 9.764], [4.276, 4.697, 10.459], [10.449, 5.634, 12.025], [3.737, 0.676, 10.407], [6.309, 0.128, 5.771], [5.06, 5.32, 7.151], [6.086, 8.578, 12.273], [3.738, 5.694, 11.519], [3.415, 4.583, 9.066], [6.863, 2.955, 7.214], [2.055, 2.389, 6.539], [5.233, 2.102, 8.996], [7.273, 5.632, 14.779], [10.346, 6.828, 7.398], [1.585, 2.335, 8.098], [8.13, 5.674, 8.492], [0.381, 10.23, 11.608], [7.51, 0.756, 10.734], [8.7, 1.097, 11.774], [6.619, 6.899, 5.588], [10.354, 1.28, 11.518], [10.452, 1.822, 9.987], [6.938, 7.167, 10.214], [3.594, 10.123, 8.012], [2.75, 7.057, 5.751], [8.324, 4.963, 10.852], [5.855, 4.78, 9.956], [6.111, 1.317, 11.391], [6.418, 1.572, 5.011], [9.166, 7.465, 5.157], [7.462, 9.673, 10.41], [3.431, 10.082, 6.405], [10.021, 4.987, 5.646], [7.791, 7.989, 5.871], [2.642, 0.963, 6.041], [6.151, 4.342, 5.037], [6.517, 0.387, 7.356], [6.552, 7.0, 15.329], [1.667, 8.136, 12.624], [3.655, 9.785, 9.585], [4.797, 1.844, 10.53], [9.66, 3.036, 7.566], [7.199, 5.614, 9.841], [9.029, 7.041, 8.318], [10.364, 6.546, 5.787], [6.956, 3.012, 5.581], [6.589, 1.735, 8.241], [8.534, 3.008, 5.184], [9.867, 3.431, 5.992], [0.361, 2.265, 12.655], [6.242, 8.552, 10.722], [7.341, 9.453, 5.318], [5.964, 7.204, 23.74], [8.356, 8.953, 21.733], [3.157, 0.203, 23.688], [8.574, 5.112, 16.431], [5.635, 1.954, 21.929], [9.773, 0.2, 22.218], [5.964, 0.204, 23.74], [3.107, 8.955, 21.731], [3.139, 7.356, 16.507], [10.155, 2.22, 17.549], [4.255, 6.008, 17.8], [3.394, 1.997, 19.568], [1.028, 3.965, 16.996], [7.108, 8.953, 23.318], [1.874, 5.779, 17.46], [0.172, 1.934, 19.443], [4.522, 7.204, 22.214], [4.225, 7.206, 20.052], [5.678, 0.058, 18.155], [1.786, 3.321, 18.926], [2.71, 9.002, 15.102], [5.635, 5.453, 21.928], [3.106, 1.955, 21.731], [0.715, 0.2, 23.744], [3.106, 5.457, 21.731], [1.836, 0.686, 19.362], [8.405, 3.705, 23.692], [8.51, 5.188, 19.605], [1.86, 5.451, 23.318], [5.964, 3.705, 23.742], [0.385, 8.952, 21.93], [4.424, 8.872, 17.695], [7.109, 5.453, 23.319], [1.86, 1.951, 23.318], [6.786, 6.12, 19.691], [7.109, 1.953, 23.319], [0.714, 3.702, 23.746], [3.155, 3.704, 23.687], [4.533, 1.751, 17.956], [1.618, 7.016, 19.782], [8.356, 1.955, 21.734], [5.741, 7.226, 18.597], [7.646, 3.116, 15.668], [3.156, 7.204, 23.69], [9.772, 7.201, 22.219], [4.523, 3.705, 22.214], [4.42, 0.185, 20.004], [9.37, 7.216, 19.882], [9.959, 5.219, 18.136], [3.011, 5.591, 19.519], [0.384, 5.452, 21.932], [9.22, 0.47, 15.536], [9.604, 8.949, 17.974], [9.68, 6.874, 16.347], [0.384, 1.952, 21.934], [8.19, 1.551, 16.747], [4.149, 3.852, 20.024], [1.811, 8.396, 17.6], [0.716, 7.201, 23.743], [1.861, 8.95, 23.318], [9.772, 3.701, 22.219], [6.973, 6.904, 16.929], [8.405, 7.204, 23.693], [8.405, 0.202, 23.691], [7.646, 0.642, 18.556], [8.523, 9.295, 19.578], [4.524, 0.205, 22.216], [0.241, 7.158, 18.193], [5.634, 8.954, 21.928], [9.772, 0.256, 20.136], [8.356, 5.456, 21.734], [7.621, 4.264, 17.996], [2.736, 0.024, 12.801], [2.808, 9.067, 19.5], [2.086, 4.685, 13.174], [9.014, 8.841, 15.931], [9.666, 3.563, 20.157], [8.613, 3.592, 13.357], [7.342, 8.289, 14.712], [6.62, 8.947, 19.145], [9.03, 8.095, 12.435], [5.042, 9.783, 14.182], [1.246, 0.913, 14.972], [1.958, 6.675, 14.878], [2.38, 3.258, 15.802], [6.396, 0.493, 16.31], [4.938, 7.142, 15.27], [5.19, 3.779, 16.647], [10.153, 4.224, 15.513]]}, "run_times": ["melt and quench of 2 cells with the learned potential PET-MAD, 64 runs (161 atoms): 1,954 to 5,116 s each on 4 vCPUs (AMD EPYC, Intel Xeon).", "r²SCAN relaxation, 128 runs (161 atoms): 110 to 1,022 s each on 16 vCPUs (AMD EPYC, Intel Xeon).", "HSE06 single point, 4 runs (161 atoms): 421 to 685 s each on 16 vCPUs (AMD EPYC, Intel Xeon)."]}